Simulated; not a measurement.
{"formula": "CoRh5Ga4", "space_group": "P4/mmm", "property": "magnetocrystalline anisotropy and orbital moments", "method": {"name": "r²SCAN with spin–orbit coupling, in the projected form, by second variation, summed by tetrahedra", "program": "dft", "known_error": "On 20 ferromagnetic metals in our tests, given their measured structures and orders, it had the measured easy direction for 16 and the anisotropy constant within a factor of two for 10, but another order can reverse its sign. r²SCAN has no unique form for spins that can tilt. On 60 random magnets with small cells, in the DFT code but with smearing, older PAW data and coarser k-meshes, the spin–orbit part in its multicollinear form, which we trust less, differed from the projected form's by a median of 21%, and had the other sign for 6. In the projected form, second variation came within 10% of self-consistent runs for 56 of the 58 of those that had both."}, "notes": ["These values belong to the calculated collinear order, which may well not be the real one, and another order would have others.", "In the calculated order, spins are opposed in all of the Co–Co pairs at 3.00 Å and in none at 4.24 Å. The real crystal's pattern can be another.", "The anisotropy is for 0 K, and includes the dipolar energy. We haven't tested the orbital moments against measurements.", "The remaining notes are on the crystal's structure and ground state.", "r²SCAN puts the magnetic metals Cr, Fe and Co too low in energy beside many of their compounds, so one that has been made can seem unstable, most of all where that element is among its competing phases.", "r²SCAN can give a metal moments that are too large, or that the real one lacks, and can choose the wrong order."], "caution": "The crystal's structure or ground state is in some doubt; see the notes after the results.", "values": {"anisotropy_constant_MJ_per_m3": 0.46, "anisotropy_energy_meV_per_magnetic_atom": 0.38, "easy_axis": "c", "direction_is_clear_of_the_k_point_error": true, "orbital_moments_μB": {"spins along c": {"Co": 0.103}, "spins along a": {"Co": 0.09}}}, "structure": {"cell": {"a": 2.998, "c": 14.923}, "sites": [["Co", "1a", 0, 0, 0], ["Rh", "1d", 0.5, 0.5, 0.5], ["Rh", "2h", 0.5, 0.5, 0.101], ["Rh", "2h", 0.5, 0.5, 0.3005], ["Ga", "2g", 0, 0, 0.1947], ["Ga", "2g", 0, 0, 0.3987]], "relaxed_in": "r²SCAN", "starting_structure": "a calculated one from the Alexandria database"}, "ground_state": {"method": "r²SCAN", "program": "dft", "energy_above_hull_meV_per_atom": 35, "magnetic_order": "antiferromagnetic", "kind_of_order_is_decided_in_this_method": false}, "notes_on_the_results": {"notes": ["Spin–orbit coupling is added to the collinear state by second variation. In r²SCAN the spin moments within atomic spheres are Co ±2.30 μB.", "The easy axis is c. Spins at right angles to it, along a, cost 0.385 meV per magnetic atom more, so K = 0.46 MJ/m³, to within about 0.02 from the k-points and how they are summed.", "In meV per magnetic atom, the energy along a less that along c is made of +0.341 from spin–orbit coupling in second variation with smearing, +0.023 from removing the smearing and +0.021 from the dipolar fields between the atoms (without a sample's shape). Half the change in each element's spin–orbit energy is Co +0.084, Rh +0.229, Ga +0.011. That splits what two elements cause together equally between them, and would add up to the first part if second order were exact.", "Orbital moments are means over a site's atoms, projected on orthogonalised (Löwdin) atomic orbitals, in second variation, and positive where parallel to the atom's spin.", "The dipolar part is summed over the spin density of the run without spin–orbit coupling. It leaves out each atom's field on itself, taking an atom to be all the points that lie nearest to it. With touching spheres as the atoms, it would be +0.020 meV per magnetic atom, in place of +0.021.", "In its projected form, r²SCAN sees the spin density only along the direction that is being tested, so a tilt of the spins away from that direction has no exchange field.", "The finest k-mesh has 1,944 points. The directions' energies are summed on it by tetrahedra, which have no smearing but converge more slowly with the k-mesh. The density, the spin and orbital moments and the elements' shares have a Gaussian smearing of 0.1 eV. The PAW data and the cutoff, of 561 eV, are the defaults of the DFT code.", "The remaining notes are on the crystal's structure and ground state.", "The magnetic order is undecided, since the lowest states are too close to rank with confidence."]}, "run_times": {"this_property": ["r²SCAN single point (20 atoms, 243 k-points, spin-polarised): 49 s on 8 vCPUs (Intel Xeon).", "NumPy and SciPy, dipolar sum over the spin density: 12 s on 8 vCPUs (Intel Xeon).", "r²SCAN single point with force-theorem magnetic anisotropy, continued from the converged state (20 atoms, 243 k-points, 1,944-point k-mesh for the non-self-consistent bands, spin-polarised): 13 min on 8 vCPUs (Intel Xeon).", "Together these used 1.8 vCPU-hours."]}}